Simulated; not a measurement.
{"formula": "Ba2InO", "space_group": "Cmcm", "property": "electric field gradients and quadrupole couplings", "method": {"name": "r²SCAN+rVV10", "program": "dft", "known_error": "In our tests on 74 crystals, 83 quadrupole couplings of various elements lay typically 10% from the measured ones, and within 25% four times in five, though small ones can be far off."}, "notes": ["The gradients are for atoms at rest. Vzz is the tensor's principal value of largest size. A coupling is the size of eQVzz/h, for the isotope's tabulated quadrupole moment Q (Stone, IAEA, INDC(NDS)-0833, 2021). A site's number counts its element's sites in the structure's order.", "Spin–orbit coupling is left out, which can move the gradients at and beside In. In our tests it moved some heavy elements' by next to nothing, and Bi's in Bi₂Se₃ by over half."], "caution": "Some of these results are doubtful; see the notes after them.", "structure": {"cell": {"a": 4.02, "b": 21.277, "c": 5.376}, "sites": [["Ba", "4c", 0, 0.1053, 0.25], ["Ba", "4c", 0, 0.2891, 0.25], ["In", "4c", 0, 0.4596, 0.25], ["O", "4c", 0, 0.7093, 0.25]], "relaxed_in": "r²SCAN+rVV10", "starting_structure": "a calculated one from the Alexandria database"}, "values": {"sites": {"Ba1": {"Vzz_1e21_V_per_m2": 4.15, "asymmetry": 0.45, "isotope": "137Ba", "quadrupole_coupling_size_MHz": 23.7, "highest_NQR_line_MHz": 12.2}, "Ba2": {"Vzz_1e21_V_per_m2": 13.3, "asymmetry": 0.85, "isotope": "137Ba", "quadrupole_coupling_size_MHz": 75.6, "highest_NQR_line_MHz": 42.1}, "In": {"Vzz_1e21_V_per_m2": 11.2, "asymmetry": 0.68, "Vzz_axis": "along a", "isotope": "115In", "quadrupole_coupling_size_MHz": 209, "highest_NQR_line_MHz": 33.5}, "O": {"Vzz_1e21_V_per_m2": -2.17, "asymmetry": 0.58, "isotope": "17O", "quadrupole_coupling_size_MHz": 1.34, "highest_NQR_line_MHz": 0.381}}}, "ground_state": {"method": "r²SCAN+rVV10", "program": "dft", "energy_above_hull_meV_per_atom": 96, "magnetic_order": "none"}, "notes_on_the_results": {"notes": ["By Löwdin's projections, In's p orbital along the axis of Vzz holds 0.62 electrons, and the two across it 0.75 each on average. These counts move charge from anions to cations, so they compare only between sites with like neighbours, and to about 0.03 electron. In our tests an imbalance of under 0.2 electron followed the gradient poorly.", "At Ba1, Ba2 and O, a coarser mesh of k-points may change the gradient by up to a quarter, or by 0.04 × 10²¹ V/m² where it is small.", "Where the asymmetry is near 1, Vzz's sign and axis say little."]}, "run_times": {"this_property": ["r²SCAN+rVV10 single point with electric field gradients, 2 runs (8 atoms): 16 s (960 k-points) and 20 s (1,800 k-points) on 16 vCPUs (AMD EPYC).", "r²SCAN+rVV10 single point (8 atoms, 384 k-points): 33 s on 4 vCPUs (AMD EPYC).", "Together these used 12 vCPU-minutes."]}}